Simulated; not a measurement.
{"formula": "EuPdSb", "space_group": "Pnma", "property": "magnetic moments under pressure", "method": {"name": "r²SCAN, from cells of slightly less and more volume with the shape and atoms relaxed, at 0 K", "program": "dft", "known_error": "In our tests of r²SCAN on three strongly magnetic metals, the net moment's fall with pressure was within 12% of the measured one in two of them, but three times too small in YFe₂, and in 29 crystals whose d ln m/d ln V was 1 or more, another meta-GGA found no magnetic order in half, and typically differed by a factor of two in the rest."}, "notes": ["The values leave out spin–orbit coupling.", "The remaining notes are on the crystal's structure and ground state.", "r²SCAN can make the volume of a compound of divalent Eu 5% too small.", "A non-collinear magnetic order, of which none was calculated, may be lower.", "r²SCAN puts europium's filled 4f states too high, which often closes a gap.", "r²SCAN can choose the wrong magnetic order in a metal."], "caution": "The crystal's structure or ground state is in some doubt; see the notes after the results.", "structure": {"cell": {"a": 7.625, "b": 4.701, "c": 7.959}, "sites": [["Eu", "4c", 0.0069, 0.25, 0.2031], ["Pd", "4c", 0.3144, 0.25, 0.9198], ["Sb", "4c", 0.198, 0.25, 0.5929]], "relaxed_in": "r²SCAN", "starting_structure": "a calculated one from the Materials Project"}, "values": {"log_moment_slope_with_log_volume": 0.03, "hydrostatic_bulk_modulus_GPa": 74.3}, "ground_state": {"method": "r²SCAN", "program": "dft", "energy_above_hull_meV_per_atom": 0, "magnetic_order": "antiferromagnetic"}, "notes_on_the_results": {"notes": ["With 2% less and more volume (steps of 0.02 in ln V), and the shape and atoms relaxed, in the same magnetic order, the pressure changes by +1.56 and −1.41 GPa, which is a bulk modulus of 74.3 GPa. Each 1% of volume changes a by 0.49%, b by 0.25% and c by 0.26%.", "The integral of the spin density's size, which is 2.35 μB per atom, changes by −0.07% when squeezed and by +0.07% when stretched, so d ln m/d ln V is 0.03.", "The remaining notes are on the crystal's structure and ground state.", "Learned potentials relaxed some other structures of this formula and put them higher, and DFT didn't calculate them, so one may still be lower.", "Spin–orbit coupling takes the ground state's density of states at the Fermi level from 0.82 to 1.33 per eV per atom. So large a change may come from a sharp peak, and is then unreliable."]}, "run_times": {"this_property": ["r²SCAN relaxation in a fixed cell, 7 runs (24 atoms, 160 k-points, spin-polarised): from 2.2 min (2 steps) to 3.5 min (4 steps) on 16 vCPUs (AMD EPYC), summing to 21 min."]}}